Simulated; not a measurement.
{"formula": "Li2HgCl4", "space_group": "P-42m", "property": "relaxed structure and formation energy", "method": {"name": "r²SCAN+rVV10", "program": "dft"}, "notes": ["A learned potential took the relaxation's first steps, and DFT finished it. No distortion of lower symmetry was looked for, except any that an order of spins or orbitals brings, so the crystal may be unstable against one.", "The values with spin–orbit coupling rest on a further run, with no atom moved. All the others leave it out.", "The hull is built from a list of measured and predicted phases of these elements, in the same method. Most of those were relaxed by a learned potential and then loosely by DFT, which in a few left the potential's cell as it was.", "The formation energy is relative to bcc Li, solid Hg and Cl₂ molecules.", "The gap of a halide in r²SCAN+rVV10 is typically 25 to 35% too narrow, by our tests."], "structure": {"cell": {"a": 5.455, "c": 5.597}, "sites": [["Li", "2e", 0.5, 0, 0], ["Hg", "1b", 0.5, 0.5, 0.5], ["Cl", "4n", 0.2351, 0.2351, 0.2381]], "relaxed_in": "r²SCAN+rVV10", "before_relaxation": {"source": "a calculated one from the Alexandria database", "space_group": "P-42m", "cell": {"a": 5.624, "c": 5.745}, "sites": [["Li", "2e", 0.5, 0, 0], ["Hg", "1b", 0.5, 0.5, 0.5], ["Cl", "4n", 0.2433, 0.2433, 0.2331]]}}, "values": {"formation_energy_eV_per_atom": -1.522, "energy_above_hull_meV_per_atom": 55, "cohesive_energy_eV_per_atom": 2.84, "band_gap_eV": 3.19, "gap_is_direct": true, "least_direct_gap_eV": 3.19, "density_g_per_cm3": 3.55, "volume_Å3_per_atom": 23.8, "magnetic_order": "none", "formation_energy_with_spin_orbit_eV_per_atom": -1.52, "band_gap_with_spin_orbit_eV": 3.16, "least_direct_gap_with_spin_orbit_eV": 3.16, "dimensions_of_bonding": 3, "is_polar": false, "nearest_neighbours_Å": {"Li–Cl": 2.35, "Hg–Cl": 2.51}, "neighbours": {"Li": "4 Cl at 2.35 Å [LiCl₄ tetrahedron, angles 104 to 114°]", "Hg": "4 Cl at 2.51 Å [HgCl₄ tetrahedron]", "Cl": "2 Li at 2.35 Å and 1 Hg at 2.51 Å"}, "shortest_distances_of_other_pairs_Å": {"Li–Li": 3.86, "Li–Hg": 3.91}, "lowest_mixture_of_other_formulas": [{"formula": "LiCl", "space_group": "Fm-3m", "share_of_atoms": 0.571, "formation_energy_eV_per_atom": -2.126, "structure_is_from": "the Materials Project"}, {"formula": "HgCl2", "space_group": "Pnma", "share_of_atoms": 0.429, "formation_energy_eV_per_atom": -0.845, "structure_is_from": "the Materials Project"}], "energy_above_that_mixture_meV_per_atom": 55}, "notes_on_the_results": {"notes": ["Through its 4 Cl, Li shares corners with 4 Li (Li–Cl–Li 111°) and 4 Hg. Through its 4 Cl, Hg shares corners with 8 Li.", "Another structure of this formula, one built by analogy with a form of Li₂ZnCl₄, in space group Fd-3m, lies 31 meV per atom below the crystal. That structure has a formation energy of −1.553 eV per atom and 21.4 Å³ per atom, and is listed with 14 atoms in its primitive cell. On its own mesh of k-points, that structure's gap is 2.9 eV in r²SCAN+rVV10.", "No moments survive from a start with parallel spins.", "The band gap is direct, at Γ."], "on_the_method": {"known_error": "On compounds with a large volume per atom in our tests, it missed measured formation enthalpies by 0.06 eV per atom and volumes by 1.7% on average. Its competing phases and elements may have used any of our builds. Put on one zero, their energies agreed within 0.13 meV per atom in nine of ten, but about one magnetic run in fifty ended in another state."}}, "run_times": {"relaxation_and_ground_state": ["The learned potential PET-MAD, first guess at the structure, which DFT may not use (7 atoms): 16 s on 4 vCPUs (Intel Xeon).", "r²SCAN+rVV10 single point, 3 runs (7 atoms): from 6 s (36 k-points) to 18 s (250 k-points) on 4 vCPUs (Intel Xeon), summing to 42 s.", "r²SCAN+rVV10 relaxation (7 atoms, 48 k-points, 7 steps): 12 s on 4 vCPUs (Intel Xeon).", "r²SCAN+rVV10 single point with band energies, 2 runs (7 atoms, 54 k-points): 8 s (bands at 3 k-points) and 17 s (bands at 58 k-points) on 4 vCPUs (Intel Xeon).", "r²SCAN+rVV10+SOC single point with band energies (7 atoms, 36 k-points, bands at 10 k-points): 13 s on 4 vCPUs (Intel Xeon).", "Together these used 7.2 vCPU-minutes."]}}